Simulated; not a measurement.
{"material": "amorphous SiO₂/largely crystalline HfO₂ with an oxide layer of 75% Li and 25% Th", "family": "dipole layers between amorphous silica and largely crystalline hafnia", "design": {"dopant": "Th", "codopant": "Li", "share": 75}, "added_cations_1e14_per_cm2": {"Li": 5.44, "Th": 1.81}, "method": "Learned potentials made this structure. NEP89 quenched the two films, and PET-MAD relaxed them, and then, with every mass set to 25 u, melted the middle of the stack at 5000 K, held it at 3200 K for 4.5 ps, cooled it to 1400 K in 9 ps and then to 100 K, and relaxed it. r²SCAN at 500 eV (PAW, Γ point, dipole correction) then relaxed it for up to 12 steps, towards 0.12 eV/Å. Atoms tagged 0 stayed where the potentials put them, and those tagged 2 moved as one body. The undoped stacks' and crystalline oxides' values were calculated beforehand in the DFT code, with the same PAW files. A threshold shift is the vacuum step of a blank, which is the same stack with a layer of HfO₂, less this stack's.", "check_against_measurements": "This method missed its check: for six elements, differences between mean shifts were 0.32 V off, where 0.25 was allowed and predicting no change gives 0.44. That supports a large change's direction, and not its size. The other quantities are unchecked. No measured shift was compared for Li. No measured shift was compared for Th.", "limits": "There is no silicon channel, gate metal or fixed charge, and the layer was put at the interface by hand. The potentials have no explicit long-range electrostatics. PET-MAD's energies favour large dipoles more than r²SCAN's do, so it probably exaggerates differences between layers. The slab's free faces can set its gap. The melt's height is fixed by an assumed volume for each oxide, which the added thickness mostly repeats.", "note": "This is one small glass. Its step scatters from glass to glass by 0.6 to 1.2 V, depending on the layer, so only the mean of many is a prediction. A state's shares are as the DFT code divides it among the atoms, and another division would give other shares.", "zero_of_the_shifts": "The blank only adds HfO₂ to HfO₂, which should shift nothing, yet its vacuum step lies 0.26 ± 0.05 V from that of the stack with no layer, for an unknown cause. So the zero of these shifts is unsure by about that much, and those from the blank were mostly more negative than the measured ones.", "threshold_shift_of_all_cells_V": {"mean": -0.895, "standard_error": 0.072, "cells": 128, "mean_from_the_stack_with_no_layer": -0.631}, "r2SCAN": {"vacuum_step_hafnia_less_silica_eV": -1.206, "slab_gap_eV": 3.749, "highest_filled_state_shares": {"O": 0.93, "Si": 0.04, "Hf": 0.0, "Li": 0.03, "Th": 0.0}, "lowest_empty_state_shares": {"O": 0.5, "Si": 0.47, "Hf": 0.0, "Li": 0.03, "Th": 0.0}, "threshold_shift_V": 0.458, "largest_force_left_eV_per_angstrom": 0.072, "dopants": {"Li": {"effective_coordination_number": 2.95, "oxygen_bond_angstrom": 1.91, "share_of_its_oxygens_on_Si": 0.67, "share_of_its_oxygens_on_Hf": 0.53}, "Th": {"effective_coordination_number": 4.3, "oxygen_bond_angstrom": 2.252, "share_of_its_oxygens_on_Si": 0.44, "share_of_its_oxygens_on_Hf": 0.56}}, "Si_O_Si_bridges": 41, "oxygens_on_one_Si": 14, "O_O_bonds": 0}, "structure_from_the_learned_potentials": {"cell_angstrom": [10.5, 10.5, 28.0], "elements": "O Si Si O Si Si O O O O O O O O Si Si O Si O O Si O Si O O O O O O O O O Si Si Si Si O Si O O O O O O O O O Si Si Si O O Si O Si Si Si O O Si O Si O O O O O O O O Si O O O O Hf O Hf Hf O O Hf O O Hf O O O O O O O O O Hf O O O O Hf Hf O Hf Hf Hf O O Hf O Hf O O Hf Hf Hf O Hf O Hf Hf O Hf O O O O O O O O O O O O Hf O O Hf O O Hf Hf O O Li Th O O Li O Li O Li Li O O Li Th O", "tags": "001111010100100111101010100001111000001110011111100001000101111000001001212112212111211222221112121212211222212222211212111111122121111222211212111111111111111", "positions_angstrom": [[3.792, 8.636, 7.707], [7.759, 6.128, 5.974], [9.215, 0.993, 9.34], [4.492, 1.236, 18.649], [10.378, 8.796, 8.893], [1.188, 0.036, 10.842], [2.529, 9.743, 5.778], [3.895, 5.247, 9.836], [0.84, 8.974, 7.581], [9.735, 7.312, 9.056], [9.82, 1.981, 8.11], [0.315, 0.647, 6.09], [0.802, 9.087, 10.194], [5.934, 2.507, 5.684], [5.158, 8.145, 8.448], [7.867, 4.074, 13.635], [0.79, 6.43, 18.654], [3.073, 1.482, 9.061], [9.049, 5.103, 13.964], [5.305, 6.587, 8.066], [2.861, 3.262, 13.675], [7.894, 6.068, 7.585], [5.838, 7.356, 11.411], [7.062, 10.428, 5.638], [6.277, 3.364, 9.841], [6.581, 5.103, 5.526], [7.075, 1.338, 7.836], [5.059, 8.904, 5.401], [7.426, 7.683, 5.565], [5.403, 8.247, 10.069], [6.967, 8.089, 12.374], [6.434, 10.282, 13.851], [7.243, 4.522, 10.613], [0.003, 4.905, 6.113], [1.467, 10.311, 6.863], [2.9, 5.617, 5.907], [6.392, 8.9, 7.706], [5.436, 4.038, 5.991], [1.378, 3.323, 14.454], [4.505, 7.09, 12.286], [7.715, 1.32, 10.038], [0.161, 3.307, 5.96], [8.515, 2.015, 5.787], [7.654, 3.847, 12.029], [3.131, 4.136, 12.4], [10.414, 1.029, 10.479], [2.684, 2.959, 9.381], [2.267, 0.324, 13.666], [6.295, 1.864, 9.125], [7.073, 1.446, 6.218], [10.377, 5.223, 7.712], [4.625, 1.343, 8.415], [3.629, 8.592, 6.071], [8.602, 4.889, 9.746], [6.535, 8.962, 6.067], [9.963, 1.967, 6.49], [4.356, 5.309, 8.331], [3.311, 9.704, 14.119], [9.2, 5.596, 5.392], [5.447, 3.919, 15.421], [2.667, 0.531, 10.36], [7.455, 9.1, 13.586], [9.217, 9.94, 8.803], [1.372, 5.433, 5.439], [4.016, 4.548, 5.32], [2.956, 5.472, 7.533], [5.168, 4.098, 7.607], [2.117, 0.875, 7.937], [2.632, 9.18, 17.232], [3.246, 7.139, 5.5], [9.157, 5.873, 8.565], [6.445, 4.542, 14.297], [4.258, 7.539, 22.68], [6.127, 2.625, 16.187], [0.76, 10.353, 22.635], [4.37, 7.917, 17.45], [2.81, 1.474, 16.81], [0.76, 3.733, 21.145], [4.26, 8.985, 21.158], [9.597, 1.064, 16.133], [6.012, 5.148, 20.663], [2.417, 5.156, 18.428], [6.375, 7.017, 17.9], [1.629, 6.121, 13.644], [4.259, 3.732, 21.147], [0.749, 1.236, 18.25], [4.161, 3.933, 18.979], [6.011, 10.398, 20.673], [0.759, 5.098, 22.62], [7.757, 10.352, 22.634], [7.762, 5.099, 22.62], [2.51, 5.147, 20.664], [7.694, 4.328, 18.864], [9.621, 9.245, 17.03], [2.708, 0.27, 18.485], [7.757, 2.295, 22.676], [9.224, 6.606, 17.177], [7.757, 7.539, 22.678], [4.388, 9.256, 19.053], [6.008, 6.394, 22.25], [7.765, 8.138, 17.07], [4.257, 2.293, 22.678], [0.76, 8.986, 21.16], [1.103, 2.212, 16.348], [8.148, 2.416, 16.405], [2.51, 2.618, 20.863], [9.51, 7.872, 20.868], [7.759, 8.986, 21.159], [9.508, 10.398, 20.678], [5.761, 5.193, 18.55], [6.008, 7.872, 20.867], [2.508, 10.399, 20.676], [9.508, 6.393, 22.25], [9.508, 1.151, 22.259], [2.509, 6.394, 22.25], [0.705, 9.253, 19.036], [9.618, 5.056, 18.521], [0.759, 2.295, 22.675], [9.603, 0.115, 18.556], [6.008, 1.147, 22.257], [4.001, 3.576, 14.822], [0.932, 7.993, 17.381], [8.914, 9.873, 13.295], [2.443, 6.69, 16.671], [0.718, 3.96, 19.11], [7.992, 8.411, 15.038], [7.837, 1.263, 18.146], [9.508, 2.62, 20.864], [4.263, 10.351, 22.632], [6.494, 5.93, 10.887], [4.26, 5.098, 22.62], [5.23, 4.931, 16.643], [4.059, 6.435, 18.747], [1.752, 4.104, 16.824], [9.977, 9.776, 14.99], [9.51, 5.147, 20.662], [6.007, 2.619, 20.864], [7.758, 3.734, 21.146], [2.51, 7.873, 20.868], [7.858, 9.226, 18.959], [6.093, 0.132, 18.614], [2.509, 1.149, 22.258], [6.051, 9.504, 16.98], [0.759, 7.539, 22.679], [3.678, 3.625, 10.738], [3.245, 7.484, 14.168], [0.598, 8.129, 15.282], [3.044, 1.674, 13.327], [1.897, 4.474, 8.882], [9.56, 3.766, 16.804], [3.412, 5.714, 11.524], [1.125, 0.528, 14.841], [4.223, 2.617, 17.455], [7.654, 1.108, 13.218], [4.839, 7.751, 15.526], [1.334, 10.289, 12.436], [5.142, 9.944, 15.089], [0.372, 5.415, 15.155], [8.191, 2.626, 14.335]]}, "structure_after_r2SCAN": {"cell_angstrom": [10.5, 10.5, 28.0], "elements": "O Si Si O Si Si O O O O O O O O Si Si O Si O O Si O Si O O O O O O O O O Si Si Si Si O Si O O O O O O O O O Si Si Si O O Si O Si Si Si O O Si O Si O O O O O O O O Si O O O O Hf O Hf Hf O O Hf O O Hf O O O O O O O O O Hf O O O O Hf Hf O Hf Hf Hf O O Hf O Hf O O Hf Hf Hf O Hf O Hf Hf O Hf O O O O O O O O O O O O Hf O O Hf O O Hf Hf O O Li Th O O Li O Li O Li Li O O Li Th O", "tags": "001111010100100111101010100001111000001110011111100001000101111000001001212112212111211222221112121212211222212222211212111111122121111222211212111111111111111", "positions_angstrom": [[3.792, 8.636, 7.707], [7.759, 6.128, 5.974], [9.188, 1.001, 9.332], [4.275, 1.546, 18.388], [10.364, 8.807, 8.887], [1.152, 0.063, 10.833], [2.529, 9.743, 5.778], [3.876, 5.294, 9.827], [0.84, 8.974, 7.581], [9.73, 7.318, 9.052], [9.82, 1.981, 8.11], [0.315, 0.647, 6.09], [0.779, 9.108, 10.194], [5.934, 2.507, 5.684], [5.158, 8.145, 8.448], [7.703, 4.15, 13.452], [0.577, 6.75, 18.296], [3.069, 1.486, 9.061], [8.812, 5.264, 13.739], [5.305, 6.587, 8.066], [2.588, 3.502, 13.48], [7.894, 6.068, 7.585], [5.792, 7.363, 11.361], [7.062, 10.428, 5.638], [6.23, 3.367, 9.767], [6.581, 5.103, 5.526], [7.075, 1.338, 7.836], [5.059, 8.904, 5.401], [7.426, 7.683, 5.565], [5.366, 8.278, 10.048], [6.943, 8.131, 12.245], [6.28, 10.496, 13.39], [7.191, 4.525, 10.519], [0.003, 4.905, 6.113], [1.467, 10.311, 6.863], [2.9, 5.617, 5.907], [6.392, 8.9, 7.706], [5.436, 4.038, 5.991], [1.101, 3.576, 14.222], [4.441, 7.153, 12.216], [7.681, 1.324, 10.039], [0.161, 3.307, 5.96], [8.515, 2.015, 5.787], [7.605, 3.76, 11.879], [2.83, 4.302, 12.166], [10.385, 1.052, 10.471], [2.719, 2.974, 9.356], [2.119, 0.566, 13.639], [6.255, 1.85, 9.103], [7.073, 1.446, 6.218], [10.377, 5.223, 7.712], [4.625, 1.343, 8.415], [3.629, 8.592, 6.071], [8.585, 4.886, 9.721], [6.535, 8.962, 6.067], [9.963, 1.967, 6.49], [4.356, 5.309, 8.331], [3.229, 10.058, 14.16], [9.2, 5.596, 5.392], [5.231, 4.119, 15.138], [2.638, 0.547, 10.362], [7.341, 9.331, 13.287], [9.203, 9.949, 8.789], [1.372, 5.433, 5.439], [4.016, 4.548, 5.32], [2.956, 5.472, 7.533], [5.168, 4.098, 7.607], [2.117, 0.875, 7.937], [2.454, 9.536, 16.942], [3.246, 7.139, 5.5], [9.157, 5.873, 8.565], [6.219, 4.613, 13.948], [4.056, 7.863, 22.362], [5.869, 2.822, 15.937], [0.558, 10.678, 22.317], [4.188, 8.228, 17.151], [2.552, 1.905, 16.598], [0.558, 4.058, 20.827], [4.059, 9.309, 20.84], [9.314, 1.271, 16.015], [5.81, 5.473, 20.346], [2.222, 5.481, 18.118], [6.159, 7.332, 17.663], [1.517, 6.384, 13.385], [4.057, 4.057, 20.829], [0.525, 1.547, 18.02], [3.949, 4.25, 18.639], [5.81, 10.722, 20.356], [0.557, 5.423, 22.302], [7.556, 10.677, 22.317], [7.56, 5.424, 22.302], [2.308, 5.471, 20.346], [7.492, 4.589, 18.548], [9.457, 9.448, 16.77], [2.48, 0.612, 18.203], [7.555, 2.619, 22.358], [8.92, 6.809, 16.853], [7.555, 7.864, 22.361], [4.2, 9.562, 18.75], [5.807, 6.719, 21.932], [7.559, 8.41, 16.814], [4.056, 2.617, 22.36], [0.558, 9.311, 20.842], [0.811, 2.572, 16.154], [7.9, 2.679, 16.25], [2.308, 2.943, 20.545], [9.308, 8.196, 20.551], [7.558, 9.31, 20.841], [9.306, 10.723, 20.361], [5.567, 5.498, 18.238], [5.807, 8.196, 20.549], [2.307, 10.724, 20.358], [9.307, 6.718, 21.932], [9.306, 1.476, 21.941], [2.307, 6.719, 21.932], [0.534, 9.578, 18.734], [9.411, 5.34, 18.205], [0.558, 2.619, 22.357], [9.388, 0.395, 18.227], [5.807, 1.472, 21.939], [3.737, 3.864, 14.613], [0.797, 8.337, 17.091], [8.801, 10.087, 12.986], [2.34, 7.06, 16.377], [0.541, 4.27, 18.788], [7.836, 8.779, 14.801], [7.606, 1.571, 17.978], [9.307, 2.944, 20.547], [4.062, 10.675, 22.314], [6.454, 5.928, 10.853], [4.059, 5.423, 22.303], [5.169, 5.209, 16.311], [3.865, 6.741, 18.442], [1.475, 4.534, 16.485], [9.77, 10.038, 14.738], [9.308, 5.471, 20.345], [5.806, 2.944, 20.546], [7.556, 4.058, 20.828], [2.308, 8.197, 20.55], [7.658, 9.509, 18.648], [5.862, 0.439, 18.31], [2.307, 1.474, 21.94], [5.872, 9.816, 16.669], [0.558, 7.864, 22.361], [3.688, 3.694, 10.713], [3.067, 7.808, 13.951], [0.419, 8.406, 14.992], [2.796, 1.917, 13.152], [1.955, 4.537, 8.992], [9.391, 3.98, 16.546], [3.247, 5.875, 11.436], [0.899, 0.833, 14.716], [4.044, 2.897, 17.189], [7.537, 1.352, 12.752], [4.731, 7.997, 15.249], [1.28, 10.312, 12.436], [5.088, 10.191, 14.788], [0.155, 5.727, 14.844], [8.025, 2.741, 14.197]]}, "run_times": ["melt and quench of 2 cells with the learned potential PET-MAD, 64 runs (159 atoms): 2,558 to 6,768 s each on 4 vCPUs (AMD EPYC, Intel Xeon).", "r²SCAN relaxation, 128 runs (159 atoms): 116 to 1,027 s each on 16 vCPUs (AMD EPYC, Intel Xeon).", "HSE06 single point, 4 runs (159 atoms): 545 to 753 s each on 16 vCPUs (Intel Xeon)."]}